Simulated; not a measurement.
{"formula": "K2TlVSe4", "space_group": "I-42m", "property": "spin–orbit splittings at the band edges", "method": {"name": "r²SCAN with spin–orbit coupling", "program": "dft", "known_error": "In our tests on 11 semiconductors with no atom heavier than tellurium, r²SCAN's split-off energies were typically 5% under the measured ones (in Carrier and Wei, arXiv:cond-mat/0403409), while its gaps are usually too narrow, and its spin splittings have had only one test against measurement (Sakano et al., arXiv:1205.3005)."}, "notes": ["The bands, and so the gap, were made self-consistent with spin–orbit coupling, with no atom moved.", "Coordinates of k are in the reciprocal axes of the conventional cell.", "The remaining notes are on the crystal's structure and ground state.", "The gap in r²SCAN+rVV10 is typically 20 to 30% too narrow, by our tests."], "structure": {"cell": {"a": 7.832, "c": 7.693}, "sites": [["K", "4c", 0, 0.5, 0], ["Tl", "2a", 0, 0, 0], ["V", "2b", 0, 0, 0.5], ["Se", "8i", 0.1646, 0.1646, 0.3201]], "relaxed_in": "r²SCAN+rVV10", "starting_structure": "a calculated one from the Open Quantum Materials Database"}, "values": {"r²SCAN_gap_without_the_coupling_eV": 1.46, "r²SCAN_gap_with_the_coupling_eV": 1.42, "valence_top_at": "zone-boundary point k = (1, 0, 0)", "conduction_bottom_at": "zone-boundary point k = (1, 0, 0)", "valence_split_off_energy_eV": 0.17, "valence_spin_splitting_meV": 0, "valence_spin_splitting_coefficient_α_eV_Å": 0.06, "conduction_spin_splitting_meV": 0, "conduction_spin_splitting_coefficient_α_eV_Å": "under 0.05"}, "ground_state": {"method": "r²SCAN+rVV10", "program": "dft", "energy_above_hull_meV_per_atom": 19, "magnetic_order": "none"}, "notes_on_the_results": {"notes": ["Without the coupling, the valence edge at the zone-boundary point k = (1, 0, 0) has three levels within 45 meV. With it, the second pair of levels there lies 48 meV lower than the first, and the third 198 meV lower. That fits one threefold level which the crystal field has split, with a split-off energy of 170 meV, though the levels' orbitals weren't examined.", "Without the coupling, the conduction edge isn't a threefold level that lies clear of the other bands, so it gets no split-off energy.", "Spins at the valence edge: the band's two branches lie within 1 meV of each other. Near the zone-boundary point k = (1, 0, 0) they part by 2αk, with a linear coefficient α of 0.06 eV Å across [0 0 1] and next to nothing along it. The spins turn the opposite way to k as k goes round the point, in Dresselhaus's pattern. Their component along any one axis makes up at most 50% of their squared length, with each direction of k weighted by its splitting squared. Rashba's pattern makes up 0% of the spins' squared length, with the same weights.", "Spins at the conduction edge: the band's two branches lie within 1 meV of each other. Near the zone-boundary point k = (1, 0, 0) they have no splitting that is linear in k, or one with a coefficient under 0.05 eV Å. The fit gives about 0.019, which is too small to be resolved here."]}, "run_times": {"this_property": ["r²SCAN single point, 2 runs (8 atoms): 5 s (45 k-points) and 24 s (192 k-points) on 4 vCPUs.", "r²SCAN single point with band energies, 2 runs (8 atoms, 45 k-points): 5 s (bands at 3 k-points) and 10 s (bands at 34 k-points) on 4 vCPUs (AMD EPYC).", "r²SCAN+SOC single point with band energies (8 atoms, 45 k-points, with a search for the band edges over many further k-points): 30 s on 16 vCPUs (Intel Xeon).", "Together these used 11 vCPU-minutes."]}}